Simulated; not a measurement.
{"formula": "VIr2Pt", "space_group": "P4/mmm", "property": "orbital make-up of the electronic states", "method": {"name": "r²SCAN, with Löwdin's projections of the states", "program": "our DFT code", "known_error": "In our tests on 61 crystals, our DFT code and VASP agreed within 0.05 eV on a centre and 1 point on a share nine times in ten, but another choice of orbitals often changes a share by 10 to 60% of itself, and typically moves a centre by 0.1 eV, or by 0.3 for an early metal's d and 0.7 for a metal's p."}, "notes": ["Our DFT code projects the states on free atoms' orbitals, made orthogonal by Löwdin's method, and our own script averages over energy, so counts and shares are approximate.", "A shell's centre is the mean energy of the middle 80% of its filled states, over all its element's atoms, and its marks are the means around their 10% and 90% points. Its count includes its share of the bonds, so a formally empty shell has one too.", "Energies are from the Fermi level, and states are counted down to −12 eV, or −17 for V 3d. A shell may have gaps between its marks, so its centre is a mean and needn't be a level. Weight in a distant band can pull a mark far out, and the centre too.", "Densities of states are of both spins, and are converged to about 5%, except beside narrow peaks and in dips. Those at the Fermi level are averaged over about 0.1 eV, so beside a steep edge they take in its tail.", "The rest of the states lies in shells that aren't named, such as most elements' outer s, or in no orbital, as between the atoms. Most metals' empty p shells aren't projected on, so their neighbours' counts and shares take in part of that weight.", "These states are calculated without spin–orbit coupling, which would split Ir 5d and Pt 5d.", "The remaining notes are on the crystal's structure and ground state.", "r²SCAN can give a metal moments that are too large, or that the real one lacks, and can choose the wrong order."], "values": {"filled_shells": {"V 3d": {"electrons_per_atom": 3.8, "centre_eV": -2.57, "lower_mark_eV": -6.1, "upper_mark_eV": -0.3}, "Ir 5d": {"electrons_per_atom": 7.9, "centre_eV": -3.69, "lower_mark_eV": -6.5, "upper_mark_eV": -1.2}, "Pt 5d": {"electrons_per_atom": 8.8, "centre_eV": -4.65, "lower_mark_eV": -6.8, "upper_mark_eV": -1.8}}, "states_at_the_fermi_level_per_eV_per_atom": 0.68, "mean_states_per_eV_per_atom_in_ranges_from_the_fermi_level": {"−1.5 to 0 eV": 0.75, "−0.3 to 0 eV": 0.7, "0 to 0.3 eV": 0.72, "0 to 1.5 eV": 1.16}, "shares_at_the_fermi_level_percent": {"V 3d": 45, "Ir 5d": 38, "Pt 5d": 12, "the rest": 5}, "states_at_the_fermi_level_per_eV_per_atom_of_its_element": {"V 3d": 1.22, "Ir 5d": 0.52, "Pt 5d": 0.32}}, "structure": {"cell": {"a": 3.863, "c": 3.778}, "sites": [["V", "1a", 0, 0, 0], ["Ir", "2e", 0, 0.5, 0.5], ["Pt", "1c", 0.5, 0.5, 0]], "relaxed_in": "r²SCAN", "starting_structure": "a calculated one from the Alexandria database"}, "ground_state": {"method": "r²SCAN", "program": "our DFT code", "energy_above_hull_meV_per_atom": 56, "magnetic_order": "ferromagnetic"}, "notes_on_the_results": {"notes": ["Within 1.5 eV of the Fermi level the density of states, per eV and atom and averaged over about 0.1 eV, is highest (1.70) at +1.25 eV. Within 1.5 eV of the Fermi level it is lowest (0.48) at −0.50 eV."]}, "run_times": {"this_property": ["Our DFT code, r²SCAN single point with density of states (4 atoms, 9×9×9 k-mesh, 17×17×17 k-mesh for the density of states, spin-polarised): 81 s on 4 vCPUs (Intel Xeon)."]}}